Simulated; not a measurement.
{"material": "amorphous SiO₂/largely crystalline HfO₂ with an oxide layer of 75% Mo and 25% Ti", "family": "dipole layers between amorphous silica and largely crystalline hafnia", "design": {"dopant": "Mo", "codopant": "Ti", "share": 25}, "added_cations_1e14_per_cm2": {"Mo": 5.44, "Ti": 1.81}, "method": "Learned potentials made this structure. NEP89 quenched the two films, and PET-MAD relaxed them, and then, with every mass set to 25 u, melted the middle of the stack at 5000 K, held it at 3200 K for 4.5 ps, cooled it to 1400 K in 9 ps and then to 100 K, and relaxed it. r²SCAN at 500 eV (PAW, Γ point, dipole correction) then relaxed it for up to 12 steps, towards 0.12 eV/Å. Atoms tagged 0 stayed where the potentials put them, and those tagged 2 moved as one body. The undoped stacks' and crystalline oxides' values were calculated beforehand in the DFT code, with the same PAW files. A threshold shift is the vacuum step of a blank, which is the same stack with a layer of HfO₂, less this stack's.", "check_against_measurements": "This method missed its check: for six elements, differences between mean shifts were 0.32 V off, where 0.25 was allowed and predicting no change gives 0.44. That supports a large change's direction, and not its size. The other quantities are unchecked. No measured shift was compared for Mo. Measured with Ti alone, in other stacks: about +0.25 V for 1 nm of its oxide (Maeng et al., Applied Physics Letters 96, 082905, 2010).", "limits": "There is no silicon channel, gate metal or fixed charge, and the layer was put at the interface by hand. The potentials have no explicit long-range electrostatics. PET-MAD's energies favour large dipoles more than r²SCAN's do, so it probably exaggerates differences between layers. The slab's free faces can set its gap. The melt's height is fixed by an assumed volume for each oxide, which the added thickness mostly repeats.", "note": "This is one small glass. Its step scatters from glass to glass by 0.6 to 1.2 V, depending on the layer, so only the mean of many is a prediction. A state's shares are as the DFT code divides it among the atoms, and another division would give other shares.", "zero_of_the_shifts": "The blank only adds HfO₂ to HfO₂, which should shift nothing, yet its vacuum step lies 0.26 ± 0.05 V from that of the stack with no layer, for an unknown cause. So the zero of these shifts is unsure by about that much, and those from the blank were mostly more negative than the measured ones.", "threshold_shift_of_all_cells_V": {"mean": -0.298, "standard_error": 0.073, "cells": 119, "mean_from_the_stack_with_no_layer": -0.015}, "r2SCAN": {"vacuum_step_hafnia_less_silica_eV": -0.973, "slab_gap_eV": 2.536, "highest_filled_state_shares": {"Si": 0.0, "O": 0.94, "Hf": 0.04, "Ti": 0.01, "Mo": 0.0}, "lowest_empty_state_shares": {"Si": 0.0, "O": 0.38, "Hf": 0.02, "Ti": 0.02, "Mo": 0.58}, "threshold_shift_V": -1.119, "largest_force_left_eV_per_angstrom": 0.106, "dopants": {"Mo": {"effective_coordination_number": 3.89, "oxygen_bond_angstrom": 1.774, "share_of_its_oxygens_on_Si": 0.12, "share_of_its_oxygens_on_Hf": 0.46}, "Ti": {"effective_coordination_number": 4.02, "oxygen_bond_angstrom": 1.844, "share_of_its_oxygens_on_Si": 0.1, "share_of_its_oxygens_on_Hf": 0.6}}, "Si_O_Si_bridges": 46, "oxygens_on_one_Si": 4, "O_O_bonds": 0}, "structure_from_the_learned_potentials": {"cell_angstrom": [10.5, 10.5, 30.0], "elements": "Si O Si Si Si O O O O Si O O Si O O O O O Si O O Si O O Si Si O Si O Si O O O O Si O O Si O Si O O O Si Si O Si Si Si O Si O O O Si O O O O O O O O Si O O O O O Si O O O Hf Hf Hf Hf Hf Hf O Hf O Hf O O O O O Hf Hf O O O O Hf O O O Hf O O O O O Hf O O O O Hf Hf Hf Hf O O O O O O O O Hf O Hf O O O Hf O O O O Hf O O O O Hf O Hf O O Hf O Ti Mo O O O Mo Mo O O O O O Ti O O O O O Mo O O O O Mo Mo O O O O O", "tags": "111101100011101111100011001001100010010001111001001111000110010000110111121221211111212122211222211112121211212212112211112112211122112222221222111111111111111111111111111111", "positions_angstrom": [[9.09, 8.988, 12.891], [8.089, 7.748, 12.524], [6.684, 7.812, 11.726], [2.668, 7.927, 9.129], [8.864, 7.868, 6.199], [10.073, 1.88, 11.597], [0.623, 6.235, 11.969], [5.533, 2.681, 6.536], [7.373, 4.471, 5.896], [2.384, 2.802, 8.752], [3.379, 9.804, 12.299], [9.357, 3.952, 10.18], [4.865, 5.19, 11.686], [10.433, 10.126, 8.427], [3.304, 9.404, 9.11], [8.637, 1.037, 9.671], [8.502, 10.354, 12.203], [3.245, 1.646, 9.528], [8.259, 7.377, 9.274], [9.747, 3.645, 5.248], [7.304, 3.575, 8.341], [9.928, 2.061, 5.628], [5.794, 6.484, 11.991], [9.757, 7.518, 9.94], [4.35, 5.27, 8.656], [6.373, 3.944, 7.047], [1.932, 7.778, 10.555], [0.784, 9.171, 7.415], [3.167, 4.187, 8.537], [1.727, 5.158, 12.464], [1.277, 3.804, 11.716], [6.188, 0.344, 5.518], [8.029, 0.079, 7.363], [1.421, 7.861, 8.101], [0.141, 3.153, 10.78], [2.064, 2.247, 7.289], [4.922, 0.519, 7.87], [6.16, 2.449, 12.763], [10.311, 8.581, 6.278], [8.949, 4.845, 6.029], [3.718, 6.763, 8.736], [5.576, 2.265, 17.246], [9.213, 4.038, 13.183], [8.537, 4.486, 8.901], [4.103, 0.304, 9.215], [1.906, 10.106, 6.732], [2.13, 1.106, 6.155], [8.635, 1.19, 11.299], [5.07, 1.144, 6.37], [5.334, 5.141, 7.388], [4.917, 10.296, 11.97], [5.862, 9.061, 12.349], [5.147, 0.132, 10.423], [7.829, 5.835, 9.404], [7.746, 10.481, 5.757], [3.649, 1.097, 5.572], [9.071, 6.394, 5.524], [5.013, 4.948, 10.093], [5.423, 3.844, 12.404], [9.815, 1.931, 7.257], [0.899, 1.515, 5.157], [5.161, 1.167, 12.787], [9.45, 4.824, 7.586], [9.256, 0.728, 8.196], [8.181, 7.773, 7.684], [7.981, 8.925, 5.318], [3.303, 5.44, 12.166], [7.395, 2.141, 11.772], [8.751, 1.072, 5.04], [0.417, 7.579, 11.094], [7.105, 8.116, 10.164], [0.952, 2.83, 9.438], [5.402, 9.209, 20.973], [7.092, 9.205, 24.531], [5.152, 7.735, 19.609], [8.842, 6.62, 23.432], [5.34, 1.369, 23.429], [1.859, 7.535, 18.719], [5.34, 6.618, 23.433], [8.634, 9.202, 20.532], [7.095, 5.231, 20.786], [7.12, 3.998, 19.034], [8.759, 2.582, 19.63], [3.752, 3.779, 18.913], [1.839, 10.5, 24.9], [2.029, 3.855, 20.643], [0.095, 5.212, 22.953], [0.45, 8.783, 19.588], [0.092, 9.207, 24.532], [1.84, 6.619, 23.436], [0.088, 10.461, 22.947], [5.472, 7.508, 17.473], [1.9, 6.274, 21.405], [3.589, 10.456, 22.945], [0.091, 3.955, 24.534], [7.092, 2.482, 23.142], [1.839, 2.805, 24.957], [5.254, 6.46, 21.29], [9.152, 7.474, 19.45], [9.236, 5.008, 15.725], [3.894, 1.163, 19.237], [8.842, 8.056, 24.959], [4.433, 7.036, 14.87], [5.34, 10.497, 24.902], [7.034, 10.404, 20.817], [0.092, 7.738, 23.141], [8.664, 8.423, 17.344], [2.99, 8.146, 16.997], [8.839, 10.498, 24.906], [3.638, 10.476, 20.741], [8.842, 1.37, 23.431], [3.591, 9.205, 24.53], [10.446, 10.392, 20.693], [1.841, 8.059, 24.96], [3.801, 9.898, 15.156], [1.761, 0.691, 21.195], [7.093, 10.455, 22.946], [3.59, 7.731, 23.144], [5.343, 1.244, 21.31], [8.862, 1.187, 21.306], [6.493, 9.576, 18.694], [5.34, 2.477, 19.493], [0.09, 2.489, 23.139], [3.618, 5.116, 20.823], [10.016, 0.964, 19.016], [7.092, 7.732, 23.142], [8.838, 5.247, 24.903], [10.239, 1.404, 17.022], [1.336, 4.915, 14.051], [8.911, 2.947, 17.526], [5.341, 2.805, 24.956], [3.587, 5.204, 22.95], [0.224, 4.995, 20.894], [3.577, 6.407, 19.254], [7.088, 5.206, 22.948], [3.59, 2.482, 23.142], [5.339, 5.246, 24.906], [3.59, 3.954, 24.533], [8.842, 2.806, 24.959], [1.838, 1.371, 23.428], [0.137, 3.536, 19.362], [5.341, 8.056, 24.956], [7.091, 3.953, 24.531], [1.841, 5.248, 24.912], [0.058, 8.57, 15.845], [4.509, 8.174, 16.111], [8.985, 6.447, 21.245], [3.981, 3.606, 15.358], [5.385, 3.965, 20.913], [5.568, 3.261, 15.803], [10.193, 4.125, 14.548], [8.784, 3.987, 21.051], [0.019, 8.77, 12.114], [0.352, 6.298, 19.414], [9.269, 8.956, 14.482], [1.48, 8.481, 14.478], [8.053, 4.595, 17.354], [1.732, 4.882, 17.617], [8.234, 0.534, 16.753], [0.606, 7.432, 17.061], [7.096, 1.415, 19.456], [10.368, 2.493, 15.24], [1.934, 3.524, 18.604], [1.598, 2.119, 17.55], [1.634, 0.791, 13.996], [6.198, 9.321, 15.773], [0.451, 10.154, 16.488], [2.492, 9.855, 13.943], [7.341, 9.583, 17.124], [6.431, 4.759, 16.297], [3.246, 8.864, 19.61], [8.738, 5.914, 18.151], [7.054, 6.955, 19.652], [6.556, 2.577, 14.364]]}, "structure_after_r2SCAN": {"cell_angstrom": [10.5, 10.5, 30.0], "elements": "Si O Si Si Si O O O O Si O O Si O O O O O Si O O Si O O Si Si O Si O Si O O O O Si O O Si O Si O O O Si Si O Si Si Si O Si O O O Si O O O O O O O O Si O O O O O Si O O O Hf Hf Hf Hf Hf Hf O Hf O Hf O O O O O Hf Hf O O O O Hf O O O Hf O O O O O Hf O O O O Hf Hf Hf Hf O O O O O O O O Hf O Hf O O O Hf O O O O Hf O O O O Hf O Hf O O Hf O Ti Mo O O O Mo Mo O O O O O Ti O O O O O Mo O O O O Mo Mo O O O O O", "tags": "111101100011101111100011001001100010010001111001001111000110010000110111121221211111212122211222211112121211212212112211112112211122112222221222111111111111111111111111111111", "positions_angstrom": [[9.139, 9.113, 12.94], [8.106, 7.876, 12.642], [6.743, 7.892, 11.773], [2.689, 7.954, 9.115], [8.864, 7.868, 6.199], [10.126, 1.961, 11.615], [0.678, 6.283, 11.844], [5.533, 2.681, 6.536], [7.373, 4.471, 5.896], [2.384, 2.802, 8.752], [3.455, 10.092, 12.393], [9.385, 4.006, 10.173], [4.951, 5.258, 11.638], [10.433, 10.126, 8.427], [3.382, 9.405, 9.097], [8.679, 1.09, 9.674], [8.53, 10.441, 12.19], [3.232, 1.644, 9.532], [8.273, 7.402, 9.28], [9.747, 3.645, 5.248], [7.304, 3.575, 8.341], [9.928, 2.061, 5.628], [5.878, 6.538, 11.978], [9.776, 7.571, 9.915], [4.35, 5.27, 8.656], [6.373, 3.944, 7.047], [1.946, 7.923, 10.541], [0.784, 9.171, 7.415], [3.167, 4.187, 8.537], [1.821, 5.26, 12.353], [1.341, 3.879, 11.676], [6.188, 0.344, 5.518], [8.029, 0.079, 7.363], [1.421, 7.861, 8.101], [0.177, 3.222, 10.774], [2.064, 2.247, 7.289], [4.922, 0.519, 7.87], [6.294, 2.595, 12.803], [10.311, 8.581, 6.278], [8.949, 4.845, 6.029], [3.718, 6.763, 8.736], [5.93, 2.944, 17.307], [9.255, 4.468, 13.14], [8.532, 4.505, 8.902], [4.131, 0.327, 9.232], [1.906, 10.106, 6.732], [2.13, 1.106, 6.155], [8.688, 1.278, 11.302], [5.07, 1.144, 6.37], [5.334, 5.141, 7.388], [5.015, 10.435, 12.002], [5.865, 9.127, 12.34], [5.184, 0.24, 10.441], [7.835, 5.861, 9.404], [7.746, 10.481, 5.757], [3.649, 1.097, 5.572], [9.071, 6.394, 5.524], [5.085, 4.978, 10.055], [5.466, 3.914, 12.371], [9.815, 1.931, 7.257], [0.899, 1.515, 5.157], [5.37, 1.259, 12.856], [9.45, 4.824, 7.586], [9.256, 0.728, 8.196], [8.181, 7.773, 7.684], [7.981, 8.925, 5.318], [3.383, 5.545, 12.042], [7.5, 2.286, 11.776], [8.751, 1.072, 5.04], [0.433, 7.671, 11.064], [7.169, 8.167, 10.207], [0.953, 2.853, 9.429], [5.815, 9.996, 21.034], [7.514, 10.022, 24.551], [5.588, 8.54, 19.649], [9.264, 7.438, 23.452], [5.762, 2.187, 23.45], [2.288, 8.259, 18.832], [5.762, 7.436, 23.453], [9.027, 9.995, 20.514], [7.511, 6.033, 20.81], [7.528, 4.797, 19.041], [9.166, 3.362, 19.671], [4.163, 4.58, 18.962], [2.261, 11.317, 24.921], [2.454, 4.655, 20.694], [0.517, 6.03, 22.973], [0.882, 9.539, 19.679], [0.514, 10.025, 24.552], [2.262, 7.437, 23.457], [0.51, 11.279, 22.968], [5.985, 8.291, 17.516], [2.333, 7.118, 21.386], [4.011, 11.274, 22.966], [0.514, 4.773, 24.554], [7.514, 3.3, 23.162], [2.261, 3.623, 24.977], [5.688, 7.258, 21.319], [9.568, 8.254, 19.438], [9.552, 5.631, 15.654], [4.227, 1.995, 19.288], [9.264, 8.874, 24.979], [5.005, 7.587, 14.95], [5.762, 11.315, 24.922], [7.447, 11.197, 20.85], [0.514, 8.555, 23.162], [8.981, 9.206, 17.37], [3.408, 8.524, 17.02], [9.261, 11.316, 24.926], [4.043, 11.259, 20.766], [9.264, 2.187, 23.451], [4.013, 10.023, 24.55], [10.854, 11.158, 20.736], [2.263, 8.877, 24.98], [4.055, 10.406, 15.256], [2.17, 1.462, 21.215], [7.515, 11.273, 22.966], [4.012, 8.549, 23.164], [5.743, 2.037, 21.32], [9.275, 1.979, 21.337], [6.797, 10.397, 18.749], [5.73, 3.258, 19.525], [0.513, 3.307, 23.159], [4.05, 5.906, 20.849], [10.402, 1.709, 19.056], [7.514, 8.55, 23.163], [9.26, 6.065, 24.923], [10.601, 2.125, 17.08], [1.513, 5.138, 13.958], [9.34, 3.716, 17.583], [5.763, 3.623, 24.976], [4.009, 6.022, 22.97], [0.636, 5.768, 20.929], [4.053, 7.191, 19.288], [7.511, 6.024, 22.968], [4.012, 3.3, 23.162], [5.761, 6.064, 24.926], [4.012, 4.772, 24.553], [9.265, 3.624, 24.979], [2.26, 2.189, 23.448], [0.575, 4.258, 19.446], [5.763, 8.874, 24.977], [7.513, 4.771, 24.551], [2.263, 6.066, 24.933], [0.163, 9.216, 15.977], [4.911, 8.77, 16.143], [9.398, 7.248, 21.256], [4.366, 4.271, 15.4], [5.815, 4.757, 20.94], [5.94, 3.825, 15.792], [10.293, 4.577, 14.466], [9.19, 4.788, 21.072], [0.024, 8.809, 12.126], [0.731, 7.039, 19.443], [9.386, 9.238, 14.513], [1.59, 9.154, 14.566], [8.432, 5.335, 17.365], [2.125, 5.657, 17.752], [8.494, 1.292, 16.831], [0.931, 8.262, 17.216], [7.502, 2.214, 19.494], [10.403, 2.967, 15.188], [2.352, 4.254, 18.657], [1.93, 2.918, 17.507], [2.006, 1.442, 14.072], [6.494, 10.097, 15.783], [0.61, 10.858, 16.43], [2.715, 10.421, 14.072], [7.608, 10.34, 17.159], [6.875, 5.305, 16.174], [3.684, 9.659, 19.59], [9.14, 6.692, 18.086], [7.488, 7.741, 19.67], [6.729, 2.88, 14.366]]}, "run_times": ["melt and quench of 2 cells with the learned potential PET-MAD, 64 runs (174 atoms): 2,381 to 6,620 s each on 4 vCPUs (AMD EPYC, Intel Xeon).", "r²SCAN relaxation, 127 runs (174 atoms): 99 to 1,526 s each on 16 vCPUs (AMD EPYC, Intel Xeon).", "HSE06 single point, 4 runs (174 atoms): 614 to 946 s each on 16 vCPUs (AMD EPYC, Intel Xeon)."]}